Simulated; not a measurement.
{"formula": "Fr3Ca2I2Cl5", "space_group": "I4/mmm", "property": "spin–orbit splittings at the band edges", "method": {"name": "r²SCAN with spin–orbit coupling", "program": "dft", "known_error": "In our tests on 11 semiconductors with no atom heavier than tellurium, r²SCAN's split-off energies were typically 5% under the measured ones (in Carrier and Wei, arXiv:cond-mat/0403409), while its gaps are usually too narrow, and its spin splittings have had only one test against measurement (Sakano et al., arXiv:1205.3005)."}, "notes": ["The bands, and so the gap, were made self-consistent with spin–orbit coupling, with no atom moved.", "The crystal has an inversion, which with time reversal keeps every level twofold, so no band's spins are split.", "The remaining notes are on the crystal's structure and ground state.", "Nearly all the compounds of Fr from which the hull is built are copies of like elements' compounds, so a missing competing phase is likelier than usual.", "The gap of a halide in r²SCAN+rVV10 is typically 25 to 35% too narrow, by our tests.", "With spin–orbit coupling a gap in r²SCAN+rVV10 is usually too narrow, so it needn't be nearer the real one than the gap without."], "structure": {"cell": {"a": 5.446, "c": 29.773}, "sites": [["Fr", "2a", 0, 0, 0], ["Fr", "4e", 0, 0, 0.1736], ["Ca", "4e", 0, 0, 0.4095], ["I", "4e", 0, 0, 0.3046], ["Cl", "2b", 0, 0, 0.5], ["Cl", "8g", 0, 0.5, 0.0883]], "relaxed_in": "r²SCAN+rVV10", "starting_structure": "a guess, made by putting other elements into another crystal's structure, with its cell estimated from like compounds, by learned potentials and a fit to DFT's volumes"}, "values": {"r²SCAN_gap_without_the_coupling_eV": 4.93, "r²SCAN_gap_with_the_coupling_eV": 4.58, "valence_top_at": "Γ", "conduction_bottom_at": "Γ", "valence_spin_splitting_meV": 0, "valence_spin_splitting_coefficient_α_eV_Å": 0, "conduction_spin_splitting_meV": 0, "conduction_spin_splitting_coefficient_α_eV_Å": 0}, "ground_state": {"method": "r²SCAN+rVV10", "program": "dft", "energy_above_hull_meV_per_atom": 0, "magnetic_order": "none"}, "notes_on_the_results": {"notes": ["Without the coupling, neither edge is a threefold level that lies clear of the other bands, so no split-off energy is given."]}, "run_times": {"this_property": ["r²SCAN single point, 2 runs (12 atoms): 19 s (25 k-points) and 53 s (100 k-points) on 4 vCPUs (Intel Xeon).", "r²SCAN single point with band energies, 2 runs (12 atoms, 25 k-points): 32 s (bands at 10 k-points) and 54 s (bands at 29 k-points) on 4 vCPUs (Intel Xeon).", "r²SCAN+SOC single point with band energies (12 atoms, 25 k-points, with a search for the band edges over many further k-points): 5.2 min on 16 vCPUs (Intel Xeon).", "Together these used 94 vCPU-minutes."]}}